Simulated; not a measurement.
{"formula": "BaSr6Ca5", "space_group": "Immm", "property": "orbital make-up of the electronic states", "method": {"name": "r²SCAN, with Löwdin's projections of the states", "program": "our DFT code", "known_error": "In our tests on 61 crystals, our DFT code and VASP agreed within 0.05 eV on a centre and 1 point on a share nine times in ten, but another choice of orbitals often changes a share by 10 to 60% of itself, and typically moves a centre by 0.1 eV, or by 0.3 for an early metal's d and 0.7 for a metal's p."}, "notes": ["Our DFT code projects the states on free atoms' orbitals, made orthogonal by Löwdin's method, and our own script averages over energy, so counts and shares are approximate."], "caution": "Some of these results are doubtful; see the notes after them.", "values": {"filled_shells": null, "shares_at_the_fermi_level_percent": null}, "structure": {"cell": {"a": 5.943, "b": 11.765, "c": 17.71}, "sites": [["Ba", "2a", 0, 0, 0], ["Sr", "4h", 0, 0.2372, 0.5], ["Sr", "8l", 0, 0.2561, 0.1683], ["Ca", "2d", 0.5, 0, 0.5], ["Ca", "4i", 0, 0, 0.3292], ["Ca", "4j", 0.5, 0, 0.1697]], "relaxed_in": "r²SCAN", "starting_structure": "a calculated one from the Alexandria database"}, "ground_state": {"method": "r²SCAN", "program": "our DFT code", "energy_above_hull_meV_per_atom": 35, "magnetic_order": "ferromagnetic", "kind_of_order_is_decided_in_this_method": false}, "notes_on_the_results": {"notes": ["A run for this analysis departs from the ground state's: a moment differs by 0.28 μB. So one of the two isn't converged, or they are in different states. For that reason its figures, which follow, don't count as the crystal's values. Filled states per atom, of the shells that this analysis covers, with their centre, and in brackets their mean energies around the 10% and the 90% mark: Ba 5p, 6.0 electrons at −14.62 eV (−14.66 to −14.58). Energies are from the Fermi level, and states are counted down to −17 eV. A shell may have gaps between its marks, and a little weight in a distant band can pull either one far out.", "A run for this analysis departs from the ground state's: a moment differs by 0.28 μB. So one of the two isn't converged, or they are in different states. For that reason its figures, which follow, don't count as the crystal's values. States at the Fermi level, per eV and per atom of each element: Ba 5d 1.272, Sr 4d 0.918 and Ca 3d 0.578. So the states there are 10% Ba 5d, 42% Sr 4d, 22% Ca 3d and 27% in other orbitals. The d shells of Ba, Sr and Ca are wide enough to take in part of their neighbours' states, so their shares can be too high. All the states, of both spins, per eV and atom: 1.097 at the Fermi level. Below it they average 1.085 over 0.3 eV and 0.840 over 1.5 eV, and above it 1.248 and 1.795. Within 1.5 eV of the Fermi level, and averaged over about 0.1 eV, that density is highest (2.19) at +0.65 eV. It is lowest (0.59) at the lower end of that range.", "The remaining notes are on the crystal's structure and ground state.", "The magnetic order is undecided, since the lowest states are too close to rank with confidence. DFT often gives a metal weak moments that the real one lacks, so this one's may not be real."]}, "run_times": {"this_property": ["Our DFT code, r²SCAN single point with density of states, 4 runs (12 atoms, 13×13×13 k-mesh for the density of states, spin-polarised): from 5.5 min (7×7×7 k-mesh) to 9.8 min (10×10×10 k-mesh) on 16 vCPUs (AMD EPYC), summing to 32 min.", "Of these, the runs added for the analysis of the shells (methods run: r²SCAN) used 4.1 vCPU-hours.", "Of these, the runs added for the analysis of the Fermi level (methods run: r²SCAN) used 4.3 vCPU-hours.", "A calculation may also rest on runs that weren't added for it."]}}